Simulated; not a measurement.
{"formula": "BPO4", "space_group": "I-4", "property": "an insulator's gap by self-consistent GW, with excitons in the screening", "method": {"name": "QSGW with the vertex, starting from the crystal as relaxed in r²SCAN", "program": "VASP 6.6.1; our DFT code", "as_run": ["QSGW with the vertex, by VASP on top of our DFT code's G₀W₀, on the structure that r²SCAN relaxed in our DFT code, without spin–orbit coupling or phonons. Starting from HSE06, the levels and orbitals are iterated in both G and the screening, first plainly and then with the attraction between electrons and holes in the screening."], "by_quantity": ["band gap, least direct gap: QSGW with the vertex"], "in_general": "Quasiparticle self-consistent GW, with a vertex that adds the attraction between electrons and holes to its screening, and so removes most of plain QSGW's excess. A like method missed measured gaps by 0.3 eV on average over 101 crystals (Großmann and colleagues, 2025). Spin–orbit coupling and phonons, which both narrow gaps, are left out. Our DFT code calculates the first step and VASP the further cycles. Our own scripts extrapolate the first step in plane waves and k-points, add the cycles' change, corrected for their coarse mesh, and interpolate onto denser bands.", "caveats": ["The vertex's step is from 16 k-points, with 16 filled bands and 39 empty ones. The numerical error is about ±0.29 eV, its largest part from the vertex's bands and cycles."]}, "notes": ["QSGW with the vertex, by VASP on top of our DFT code's G₀W₀, on the structure that r²SCAN relaxed in our DFT code, without spin–orbit coupling or phonons. Starting from HSE06, the levels and orbitals are iterated in both G and the screening, first plainly and then with the attraction between electrons and holes in the screening.", "The attraction between electrons and holes makes the electrons screen more strongly, and that is what narrows the gap."], "values": {"band_gap_by_QSGW_with_the_vertex_in_eV": 11.77, "least_direct_gap_by_QSGW_with_the_vertex_in_eV": 12.03}, "structure": {"cell": {"a": 4.352, "c": 6.659}, "sites": [["B", "2a", 0, 0, 0], ["P", "2c", 0, 0.5, 0.25], ["O", "8g", 0.1387, 0.2414, 0.1231]], "relaxed_in": "r²SCAN", "starting_structure": "a measured one from the Crystallography Open Database"}, "notes_on_the_results": {"notes": ["Band gap by QSGW with the vertex: 11.77 eV, indirect, from the zone-boundary point k = (0, 0, 1) to Γ. The least direct gap is 12.03 eV, at Γ. Here k is in the reciprocal axes of the conventional cell.", "Between the two edge states HSE06 gives a gap of 9.52 eV, one step of GW from it gives 11.68, QSGW gives 12.78 and QSGW with the vertex gives 11.77."], "on_the_method": {"uncertainty_of_the_calculation": {"band gap": "0.29 eV"}}}, "run_times": {"this_calculation": ["Our DFT code, G₀W₀@HSE06 quasiparticle energies with their ground state, 2 runs (6 atoms, 159 bands, 100 eV screening cutoff): 80 s (4×4×4 k-mesh) and 3.1 min (128 k-points) on 4 vCPUs (AMD EPYC).", "Our DFT code, G₀W₀@r²SCAN quasiparticle energies with their ground state, 4 runs (6 atoms, 2×2×2 k-mesh): from 3 s (159 bands, 100 eV screening cutoff) to 2.2 min (1,161 bands, 400 eV screening cutoff) on 4 vCPUs (AMD EPYC), summing to 2.9 min.", "Our DFT code, r²SCAN single point with band energies (6 atoms, 144 k-points, bands at 22 k-points): 2 s on 4 vCPUs (AMD EPYC)."]}}